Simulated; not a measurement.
{"formula": "LiBiGe3Te5", "space_group": "R3m", "property": "refractive index and optical absorption", "method": {"name": "r²SCAN with spin–orbit coupling, by independent particles, with the shift that would give HSE06's gap without the coupling, and without excitons, local fields or phonons", "program": "dft", "known_error": "In our tests it missed 15 measured gaps of compounds of Tl, Pb or Bi by 0.4 eV on average, mostly too low, and eight refractive indices were 4% too high."}, "notes": ["Each transition is smeared by 0.1 eV, which limits how well an onset is placed.", "The remaining notes are on the crystal's structure and ground state.", "The ground state's two gaps alone don't show whether spin–orbit coupling has inverted the bands.", "Without spin–orbit coupling, the gap in r²SCAN+rVV10 of a compound of Pb, Bi or Po can be far wider than the real one, as it is in PbTe and Bi₂Te₃.", "With spin–orbit coupling a gap in r²SCAN+rVV10 is usually too narrow, unless the bands are inverted, so it needn't be nearer the real one than the gap without."], "caution": "Some of these results are doubtful; see the notes after them.", "structure": {"cell": {"a": 4.247, "c": 53.469}, "sites": [["Li", "3a", 0, 0, 0], ["Bi", "3a", 0, 0, 0.3994], ["Ge", "3a", 0, 0, 0.2047], ["Ge", "3a", 0, 0, 0.6033], ["Ge", "3a", 0, 0, 0.8056], ["Te", "3a", 0, 0, 0.1013], ["Te", "3a", 0, 0, 0.2974], ["Te", "3a", 0, 0, 0.4998], ["Te", "3a", 0, 0, 0.6959], ["Te", "3a", 0, 0, 0.8986]], "relaxed_in": "r²SCAN+rVV10", "starting_structure": "a calculated one, made by putting other elements into a structure from the Materials Project or the Crystallography Open Database and relaxing it with the learned potential PET-OMat"}, "values": {"refractive_index_at_long_wavelengths": 5.53, "electronic_permittivity": 30.6, "refractive_index_at_589_nm": 5.57, "refractive_index_at_589_nm_by_polarisation": {"across c": 5.33, "along c": 6.08}, "birefringence_at_long_wavelengths": 0.592, "birefringence_at_589_nm": 0.75, "abbe_number": null, "onset_of_direct_absorption_at_1_per_μm_eV": 0.64, "onset_above_band_gap_eV": 0.24, "onset_of_direct_absorption_at_10_per_μm_eV": 1.12, "direct_absorption_at_589_nm_per_μm": 94, "efficiency_of_an_ideal_solar_cell_0.5_μm_thick_by_direct_absorption_percent": 8.8}, "ground_state": {"method": "r²SCAN+rVV10", "program": "dft", "energy_above_hull_meV_per_atom": 41, "magnetic_order": "none"}, "notes_on_the_results": {"notes": ["Every transition is moved up by 0.22 eV, which without the coupling would make the least direct gap 1.23 eV, as in HSE06. The coupling narrows r²SCAN's least direct gap by 0.66 eV, to 0.34 eV, which the shift makes 0.57 eV. It narrows r²SCAN's band gap by 0.73 eV, and the same change turns the 1.13 eV in HSE06 into 0.40 eV.", "Some polarisation reaches 1 per μm at 0.57 eV, and at 0.82 eV all of them do, a spread of 0.25 eV. By axis, it is first reached at 0.57 eV across c and 0.82 eV along c.", "Up to 8 eV, the mean ε₂, smoothed by 0.1 eV, has peaks of 49 at 2.0 eV and 4.8 at 7.2 eV.", "Light of 589 nm lies above the direct gap, so the index there is the real part of a complex one, which we haven't tested and which can change fast with the wavelength. The mean index doesn't rise from 656 nm to 486, where it is 6.40 and 3.98, so it has no Abbe number.", "Sunlight (AM1.5G) offers 66.9 mA/cm² above the band gap of 0.40 eV, of which a film 500 nm thick on a mirror, with no reflection at its front, absorbs 61.5 by direct transitions. With only the radiative loss of a perfect absorber with that gap, a film's efficiency would be 8.8%.", "Without the coupling, by the same functional and shift, absorption would reach 1 per μm at 1.23 eV, which is 0.10 eV above its band gap of 1.13 eV; at 589 nm the absorption would be 104 per μm and the index 6.57; a film's efficiency would be 29.7%.", "The coupling could be strong enough here to have inverted the bands, which this crystal's symmetry wouldn't show. If it has, this isn't an ordinary insulator's spectrum.", "HSE06's own gap with the coupling is 0.28 eV, where this spectrum takes 0.40."]}, "run_times": {"this_property": ["r²SCAN single point, 2 runs (10 atoms): 4 s (49 k-points) and 8 s (169 k-points) on 4 vCPUs (AMD EPYC).", "r²SCAN single point with band energies, 4 runs (10 atoms, 49 k-points): from 9 s (bands at 29 k-points) to 12 s (bands at 41 k-points) on 4 vCPUs (AMD EPYC), summing to 42 s.", "HSE06 single point with band energies (10 atoms, 64 k-points, bands at 5 k-points): 88 s on 16 vCPUs (Intel Xeon).", "r²SCAN+SOC single point with band energies (10 atoms, 49 k-points, with a search for the band edges over many further k-points): 11 s on 16 vCPUs (AMD EPYC).", "r²SCAN+SOC ground state and band symmetries (10 atoms, 6×6×6 k-mesh): 52 s on 16 vCPUs (AMD EPYC).", "r²SCAN+SOC single point with independent-particle optics (10 atoms, 128 k-points, 3,456-point k-mesh for the optics, 240 bands): 7.3 min on 16 vCPUs (AMD EPYC).", "r²SCAN single point with independent-particle optics (10 atoms, 128 k-points, 3,456-point k-mesh for the optics, 120 bands): 1.8 min on 16 vCPUs (Intel Xeon).", "r²SCAN single point with independent-particle optics (10 atoms, 100 k-points, 120 bands, k·p interpolation between the k-points): 25 s on 4 vCPUs (AMD EPYC).", "Together these used 3.2 vCPU-hours."]}}